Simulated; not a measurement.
{"formula": "MnZn2", "space_group": "I4_1/amd", "property": "phonon-limited electrical resistivity", "method": {"name": "Harmonic phonons and their coupling to each spin's electrons by linear response in PBEsol, without spin–orbit coupling, and then the Boltzmann equation with the spins held in the ground state's order, whose result our own script scales to the converged plasma energies", "program": "dft", "known_error": "It leaves out magnons and disorder of the spins, and in our tests it gave 0.24 to 0.79 times the measured resistivities of seven magnets that are ordered at 300 K, and Fe's current a polarisation of 21%, against 77% measured in a film (arXiv:2412.20531)."}, "notes": ["The mesh of phonons stands for a supercell 11 Å wide.", "The resistivity that is given without an axis is the inverse of the conductivity's mean over directions, any mean free path is a mean too, and each plasma energy a root mean square.", "Magnons and disorder of the spins are left out. They add to the resistivity and mix the two spins' currents, the more so the nearer the ordering temperature is, which isn't calculated here.", "A magnet's phonons are interpolated plainly, with no correction from the mesh for the Fermi surface, which can put λ a fifth or more off.", "These numbers are for spins that are held in order, which can itself make directions differ. If the real crystal orders only below 300 K, or not at all, then at 300 K its current isn't polarised, and any disordered moments may scatter more than the phonons do.", "It's in PBEsol since we don't run r²SCAN's linear response on magnets.", "The remaining notes are on the crystal's structure and ground state.", "r²SCAN can give a metal moments that are too large, or that the real one lacks, and can choose the wrong order.", "r²SCAN's large moments on Mn made several metals' volumes over 5% too large in our tests."], "caution": "Some of these results are doubtful; see the notes after them.", "structure": {"origin_choice": 2, "cell": {"a": 3.845, "c": 22.577}, "sites": [["Mn", "8e", 0, 0.25, 0.2939], ["Zn", "8e", 0, 0.25, 0.126], ["Zn", "8e", 0, 0.25, 0.7903]], "relaxed_in": "r²SCAN", "starting_structure": "a calculated one from the Alexandria database"}, "values": {"resistivity_300K_microohm_cm": 20, "resistivity_by_axis_300K_microohm_cm": {"a": 15, "c": 80}, "current_weighted_mean_free_path_300K_nm": 8.2, "size_of_the_currents_spin_polarisation_percent": 0, "largest_size_of_that_polarisation_along_any_direction_percent": 42, "carriers_by_spin": {"each": {"plasma_energy_eV": 2.6, "states_at_fermi_level_per_eV_per_atom": 0.22, "electron_phonon_coupling_lambda": 0.24, "transport_electron_phonon_coupling": 0.25}}}, "ground_state": {"method": "r²SCAN", "program": "dft", "energy_above_hull_meV_per_atom": 20, "magnetic_order": "antiferromagnetic"}, "notes_on_the_results": {"notes": ["The values aren't for the structure given, but for the one to which it relaxes again in PBEsol, where its volume is 7.4% smaller and its cell's proportions change by 3%. The moments within its atoms' spheres are 26% below the ground state's.", "The current is shared between the spins by Ziman's formula, as if only phonons scattered, and no collision flipped a spin. Its polarisation is then 0% in size in the mean over directions, and up to 42% along the best one. It has no sign, since neither spin is clearly the majority.", "Any mean free path isn't scaled to the converged plasma energies, and its convergence wasn't checked. With an eighth of the points on the mesh for the Fermi surface, the resistivity differs by up to 4%. For any spin that carries much of the current, the full mesh's density of states is within 3% of the converged one. The phonons' own mesh wasn't refined. The phonons were calculated directly at none of the wavevectors that would double the primitive cell, so an instability there could be missed.", "The remaining notes are on the crystal's structure and ground state.", "Another structure of this formula, one built by analogy with a form of MnBe₂, in space group P6_3/mmc, lies 20 meV per atom below the crystal."]}, "run_times": {"this_property": ["PBEsol single point (12 atoms, 49 k-points, spin-polarised): 16 s on 4 vCPUs (Intel Xeon).", "PBEsol single point (12 atoms, 675 k-points, spin-polarised): 14 s on 16 vCPUs (Intel Xeon).", "PBEsol relaxation (12 atoms, 256 k-points, spin-polarised, 6 steps): 19 s on 16 vCPUs (Intel Xeon).", "PBEsol DFPT electron–phonon coupling with its ground state and Boltzmann resistivity (12 atoms, 243 k-points, 9-point q-mesh, 4,608-point fine k- and q-mesh, spin-polarised): 2.4 h on 60 vCPUs (Intel Xeon).", "Together these used 143 vCPU-hours."]}}